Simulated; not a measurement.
{"property": "capture of carriers at a defect's level", "host": "bixbyite In₂O₃", "formula": "In2O3", "space_group": "Ia-3", "defect": "Zr on a site of In next to a vacancy of In", "symbol": "Zr_In–v_In", "level": "(-1/-2)", "lies_on": "site 1 of In's 2 kinds (6 O at a mean 2.18 Å in the crystal) and site 2 of In's 2 kinds (6 O at a mean 2.19 Å in the crystal)", "series": ["Capture at the levels of Zr_In–v_In in bixbyite In₂O₃", "Capture at the (-1/-2) level of Zr_In in bixbyite In₂O₃, alone and with a neighbouring defect", "Capture at the (-1/-2) level of v_In in bixbyite In₂O₃, alone and with a neighbouring defect"], "method": "Every value is calculated by DFT, and not measured, in our plane-wave PAW DFT code. Each is under its method's name: the screened hybrid HSE06; DD-r²SCAN, which is r²SCAN with a share of 1/ε∞ = 0.232 of unscreened exact exchange; the middle-range hybrid HISS; or plain r²SCAN, whose gap is too narrow. The cell has 160 sites, on r²SCAN's lattice, with one mean-value k-point and smooth cutoffs centred on 510 eV (HSE06 and HISS) and 540 eV (DD-r²SCAN and r²SCAN). Each charge's start came from a search of many sites, shapes and spins in r²SCAN and HSE06, on an earlier build. HSE06 relaxed those starts. To find two states that a downhill path joins, one charge's structure is then given the other charge and relaxed. Each method relaxed both states at those spins, and followed each along the line through the minima, with closed shells kept unpolarised. Lower electronic states were searched for at both minima's structures, and not at the other points. The points take a looser SCF tolerance than the default, which moved a test's energy by under 0.2 meV. Where the carrier leaves its orbital on the defect, the difference of the two curves is extended as a straight line. Levels have Kumagai and Oba's correction (Phys. Rev. B 89, 195205), and count from that method's own band edges. The ions beyond the cell are added, as a second vibration that a point charge displaces, to the relaxation energies, Huang–Rhys factors, light, barriers and cross-sections. Cross-sections follow Alkauskas, Yan and Van de Walle (Phys. Rev. B 90, 075202), on each method's anharmonic curves. All take HSE06's electron–phonon coupling with the bands within 26 meV of the edge, uncorrected for the cell's charge, and a point charge's Sommerfeld factor at HSE06's harmonic mean mass. That analysis is by our own code. There is no spin–orbit coupling, dispersion term, vibrational entropy or narrowing of the gap by vibrations.", "lab_check": {"result": "This kind missed most of the marks that were set before it was compared with measurements. Only its levels passed. The figures are HSE06's, mostly for Si, Ge and GaN, and no gate oxide or silicon nitride was checked.", "levels": "Passed in HSE06 and DD-r²SCAN, and missed in the other two. 55 of 57 were found, and missed by 0.13 eV on average (10% of the gap), and by up to 0.67. DD-r²SCAN's missed by 0.13, HISS's by 0.18 and r²SCAN's by 0.28. Differences within a host missed by 0.14 eV, which is 90% of their mean size, though those over 0.2 eV had the right sign in 93% of pairs. The only three in oxides (Ga₂O₃ and ZnO) were all about 0.4 eV too shallow (34 to 71% of their depth). HSE06's gaps of GaN and AlN are 8% too narrow, and the other hybrids' 5 to 16% too wide. Oxides' gaps may be further off.", "relaxation_energies": "Missed. 20 were too large by 0.17 eV on average (53% of the measured mean), as an offset and not a factor, and the other hybrids' were larger still. In GaN about 0.07 eV of that comes from how the measured ones are defined. Changes within a host were good to 28%, and those over 0.1 eV had the right sign in 96% of pairs. Ten phonon energies were 37% too low, largely as they leave out the ions beyond the cell.", "light": "Missed. All 16 energies were too low, by 0.45 eV on average (17%; DD-r²SCAN's missed by 12% and HISS's by 11%) and by up to 1.3 in ZnO, though changes over 0.2 eV within a host all had the right sign. Ten widths in GaN were within 11% on average, but their order was unreliable.", "cross_sections": "Missed badly. 30 of 44 got a value. The 16 that release under three times their relaxation energy were off by a median factor of 10, and by up to 10⁵. The other 14 were off by a median factor of about 6,000, and by up to 10¹⁰ or more, nearly all too low, as were all 7 at attractive centres.", "barriers": "Missed. The cross-sections' own had a value for only 11, which missed by 0.02 eV on average, or as much as their size. Of the 16 classical barriers on the curves, 8 were under 0.1 eV, and the rest were 0.12 to 2.3 eV. So a high barrier or a small cross-section here doesn't show that the real capture is slow."}, "known_error": "A random sample, of 69 levels of 25 defects, was repeated in HSE06 in a cell about twice as large, at one k-point. In gaps over 2 eV the levels moved by 0.3% of the gap on average, the relaxation energies by 1.5% of their mean and the barriers by 5% of theirs. In narrower gaps those were 1.3%, 7% and 27%, the last mostly in a few cases. Cross-sections typically moved under twofold, but at worst by over 10⁵ (in Ge). By the later, fuller set of those repeats, about one in nine distances between the minima, and one in seven Huang–Rhys factors, moved by 10% or more. Searching 26 crossings in all coordinates changed their barriers by about 20% of their mean, and lowered 5 by over 0.1 eV. In a small cell, VASP's HSE06 repeated 172 sums of the two relaxation energies to 0.3% of their mean in the wider gaps, and to 0.5% in the narrower. In one more it ended in another electronic state, and was 55% higher. A barrier that rests on an extended curve is rough. Searching 61 defects again, with three times the random moves, found a lower state at 7 of their 183 stable charges (4%).", "definitions": "Q is the mass-weighted distance along the straight line from the higher charge's minimum (x = 0) to the lower's (x = 1). A charge's relaxation energy is its energy at the other's structure above its own minimum. Its phonon energy is from the cell's curvature along Q about that minimum, and its Huang–Rhys factor counts the phonons in its relaxation. A barrier on the curves is the least classical energy at which the two states meet, with the carrier at its band's edge. Tunnelling or a crossing off the line can make a real activation energy far lower, and a repulsive centre's field adds to it. Marcus's is (released − λ)²/4λ, for the mean relaxation energy λ, where the two are within twofold. A capture is inverted if it releases more than the final charge's relaxation energy. Light's energies are vertical ones, between the level and that band's edge. They're given where they lie in the gap and both charges keep the carrier on the defect, and don't show that it glows. A width is at half height, for a Gaussian. It takes one vibration along the line for all those in the cell, and so is narrower than they would give wherever soft and stiff ones both take part. A cross-section is for direct capture by many phonons alone, into one final structure, and is the coefficient over √(3kT/m), with the density-of-states mass. It leaves out capture through excited or hydrogen-like states, other vibrations, Auger capture and light, so a real one can be far larger. The carrier is taken to be in its band, though many oxides trap holes by themselves. A host's atom between the sites, with an empty site beside it, has sometimes just swung aside by about 1 Å, with its bonds whole. A small v is a vacancy.", "notes_with_values_in_HSE06_unless_they_name_another_method": ["In this host HSE06 traps a hole with no defect, about 0.12 eV from its band's edge. So a defect binds one only by as much as its level is deeper than that.", "Some of these results are doubtful; see the notes after them."], "band_gap_eV": {"HSE06": 2.6, "DD-r²SCAN": 3.52, "HISS": 3.55, "r²SCAN": 1.67}, "level_above_valence_band_eV": {"HSE06": 1.48, "DD-r²SCAN": 2.05, "HISS": 2.01, "r²SCAN": 0.83}, "distance_between_the_minima_u½Å": {"HSE06": 2.94, "DD-r²SCAN": 3.0, "HISS": 3.1, "r²SCAN": 2.41}, "longest_move_of_an_atom_Å": {"HSE06": 0.17, "DD-r²SCAN": 0.17, "HISS": 0.18, "r²SCAN": 0.16}, "part_of_each_relaxation_energy_from_ions_beyond_the_cell_eV": 0.22, "states": [{"charge": -1, "net_spin_μB": 1, "structure_in_HSE06": "One Zr lies on a 6-fold site of In, with 6 O at 1.97 to 2.26 Å. A 6-fold site of In is empty, 3.29 Å from the Zr.", "relaxation_energy_eV": {"HSE06": 0.93, "DD-r²SCAN": 1.12, "HISS": 1.25, "r²SCAN": 0.42}, "phonon_energy_meV": {"HSE06": 28, "DD-r²SCAN": 28, "HISS": 29, "r²SCAN": 23}, "Huang_Rhys_factor": {"HSE06": 29.0, "DD-r²SCAN": 35.0, "HISS": 39.0, "r²SCAN": 12.0}}, {"charge": -2, "net_spin_μB": 0, "structure_in_HSE06": "One Zr lies on a 6-fold site of In, with 6 O at 1.97 to 2.26 Å. A 6-fold site of In is empty, 3.29 Å from the Zr.", "relaxation_energy_eV": {"HSE06": 1.16, "DD-r²SCAN": 1.24, "HISS": 1.33, "r²SCAN": 0.83}, "phonon_energy_meV": {"HSE06": 32, "DD-r²SCAN": 33, "HISS": 33, "r²SCAN": 31}, "Huang_Rhys_factor": {"HSE06": 33.0, "DD-r²SCAN": 34.0, "HISS": 37.0, "r²SCAN": 23.0}}], "electron_capture": {"reaction": "Zr_In–v_In(-1) + e⁻ → Zr_In–v_In(-2)", "centre": "repulsive", "energy_released_eV": {"HSE06": 1.13, "DD-r²SCAN": 1.47, "HISS": 1.54, "r²SCAN": 0.84}, "barrier_on_the_curves_eV": {"HSE06": 0.0, "DD-r²SCAN": 0.01, "HISS": 0.01, "r²SCAN": 0.0}, "Marcus's_barrier_eV": {"HSE06": 0.0, "DD-r²SCAN": 0.02, "HISS": 0.01, "r²SCAN": 0.02}, "emitted_light_eV": {"DD-r²SCAN": 0.23, "HISS": 0.21}, "absorbed_light_that_frees_the_carrier_eV": {"HSE06": 2.05, "DD-r²SCAN": 2.58, "HISS": 2.79, "r²SCAN": 1.26}, "doubts_on_the_cross_section": "The coupling was taken at a minimum beyond the stretch over which the curves follow one orbital, so it may be another orbital's.", "direct_multiphonon_cross_section_at_300_K_cm²": {"HSE06": 2.3e-17, "DD-r²SCAN": 2e-17, "HISS": 2.2e-17, "r²SCAN": 1.6e-17}, "its_range_among_the_hybrids_in_decades": 0.1, "in_HSE06": {"coupling_eV_per_u½Å": 0.0082, "coupling_taken_at": "Zr_In–v_In(-2)", "Sommerfeld_factor_at_300_K": 0.035, "coefficient_at_300_K_cm³_per_s": 5.9e-10, "cross_section_cm²": {"150 K": 1.1e-17, "450 K": 2.9e-17}, "its_activation_energy_near_300_K_eV": 0.02}}, "hole_capture": {"reaction": "Zr_In–v_In(-2) + h⁺ → Zr_In–v_In(-1)", "centre": "attractive", "energy_released_eV": {"HSE06": 1.48, "DD-r²SCAN": 2.05, "HISS": 2.01, "r²SCAN": 0.83}, "barrier_rests_on_an_extended_curve_in": "HSE06, DD-r²SCAN, HISS and r²SCAN", "barrier_on_the_curves_eV": {"HSE06": 0.07}, "Marcus's_barrier_eV": {"HSE06": 0.04, "DD-r²SCAN": 0.16, "HISS": 0.1, "r²SCAN": 0.02}, "emitted_light_eV": {"HSE06": 0.55, "DD-r²SCAN": 0.93, "HISS": 0.76, "r²SCAN": 0.41}, "its_width_at_0_K_eV": {"DD-r²SCAN": 0.45, "HISS": 0.49, "r²SCAN": 0.31}, "absorbed_light_that_frees_the_carrier_eV": {"DD-r²SCAN": 3.29, "HISS": 3.34, "r²SCAN": 1.67}, "doubts_on_the_cross_section": "A value over 8.5e-15 cm² passes what s-wave scattering allows at 300 K, so it only shows that the capture is very fast.", "direct_multiphonon_cross_section_at_300_K_cm²": {"HSE06": 1.1e-13, "DD-r²SCAN": 1.2e-15, "HISS": 2e-14, "r²SCAN": 3.3e-14}, "its_range_among_the_hybrids_in_decades": 2.0, "in_HSE06": {"coupling_eV_per_u½Å": 0.014, "coupling_taken_at": "Zr_In–v_In(-1)", "Sommerfeld_factor_at_300_K": 65.0, "coefficient_at_300_K_cm³_per_s": 6e-07, "cross_section_cm²": {"150 K": 1.3e-13, "450 K": 1.1e-13}, "its_activation_energy_near_300_K_eV": 0.0}}, "agreement_between_methods": {"the_level_lies": {"in the gap's upper half": "HSE06, DD-r²SCAN and HISS", "in the gap's lower half": "r²SCAN"}, "the_lower_barrier_on_the_curves_is": {"the electron's": "HSE06, DD-r²SCAN, HISS and r²SCAN"}, "the_electron's_capture_is": {"not inverted": "HSE06", "inverted": "DD-r²SCAN, HISS and r²SCAN"}, "the_hole's_capture_is": {"inverted": "HSE06, DD-r²SCAN, HISS and r²SCAN"}, "range_of_λ_among_the_hybrids_as_percent_of_its_mean": 21}, "atoms_in_HSE06": {"orbital_that_takes_the_carrier": "By Löwdin's projections at x = 0.5 and one k-point, which can make like atoms differ, it has 75% on O7 (mostly p), 7% on O12 (mostly p) and 5% on O11 (mostly p), and 3% on the half of the atoms that is furthest from the defect.", "bonds_and_near_distances_that_change_most_Å_from_-1_to_-2": ["In1–O7 2.301 → 2.118", "In2–O7 2.222 → 2.081", "O8–O7 3.691 → 3.825", "In3–O7 2.164 → 2.037", "O10–O7 3.022 → 3.131", "In2–O13 2.188 → 2.282", "O1–O7 4.884 → 4.974", "In4–O12 2.226 → 2.139", "O11–In5 2.203 → 2.133"], "shortest_distances_between_a_vacancy's_neighbours_Å": ["O–O 3.05 → 3.05 (2.83 in the perfect crystal)", "O–O 3.02 → 3.13 (2.83 in the perfect crystal)", "O–O 3.10 → 3.12 (2.83 in the perfect crystal)", "O–O 3.10 → 3.12 (2.83 in the perfect crystal)", "O–O 3.13 → 3.16 (2.83 in the perfect crystal)", "O–O 3.14 → 3.15 (2.83 in the perfect crystal)"], "columns": "atom | place at x = 0, in Å from the defect's middle | move to x = 1, in Å | moments at x = 0 and 1, in μB | Bader charges likewise", "nearest_atoms": ["Zr1 | 1.08 -0.02 -1.24 | 0.01 0.00 0.00 | 0.00 0.00 | 2.69 2.69", "O1 | 0.58 1.41 0.02 | 0.01 0.01 -0.01 | 0.00 0.00 | -1.30 -1.30", "O2 | 0.16 -1.59 -0.28 | 0.02 0.01 -0.01 | 0.00 0.00 | -1.32 -1.32", "O3 | 2.71 -0.86 -0.23 | 0.01 0.01 -0.01 | 0.00 0.00 | -1.35 -1.35", "O4 | 2.62 0.92 -2.41 | 0.01 0.00 -0.01 | 0.00 0.00 | -1.35 -1.35", "O5 | 0.36 -1.27 -2.91 | 0.00 0.00 0.00 | 0.00 0.00 | -1.35 -1.35", "O6 | -0.11 1.40 -2.52 | 0.01 0.00 0.00 | 0.00 0.00 | -1.35 -1.35", "O7 | -2.68 -1.38 2.35 | -0.01 -0.08 0.05 | 0.84 0.00 | -0.76 -1.29", "O8 | -2.53 1.15 -0.33 | -0.01 0.03 -0.03 | 0.00 0.00 | -1.29 -1.29", "O9 | 0.38 -1.13 2.81 | 0.01 -0.03 0.03 | 0.00 0.00 | -1.28 -1.29", "O10 | -2.25 1.58 2.73 | 0.00 0.04 -0.01 | 0.02 0.00 | -1.28 -1.29", "In1 | -1.00 -2.50 3.47 | -0.12 0.02 -0.06 | 0.01 0.00 | 1.98 1.97", "In2 | -3.30 0.15 3.84 | 0.06 -0.10 -0.11 | 0.01 0.00 | 1.97 1.97", "In3 | -3.67 -2.91 1.19 | 0.04 0.06 0.07 | 0.01 0.00 | 1.97 1.96", "O11 | -2.07 -1.39 4.95 | 0.04 0.00 0.09 | 0.04 0.00 | -1.30 -1.32", "O12 | -2.43 -4.00 2.68 | 0.00 -0.17 -0.03 | 0.06 0.00 | -1.29 -1.32", "O13 | -2.49 1.37 5.46 | -0.01 -0.01 -0.03 | 0.00 0.00 | -1.32 -1.32", "In4 | -1.08 -5.05 1.25 | -0.01 -0.03 -0.01 | 0.00 0.00 | 1.97 1.97", "In5 | -1.07 0.02 6.32 | -0.01 0.01 0.01 | 0.00 0.00 | 1.98 1.97"]}, "curves_in_HSE06": {"columns": "x | Q in u½Å | the cell's energy in eV above its own minimum, of Zr_In–v_In(-1) | of Zr_In–v_In(-2). Brackets mark a point that the curve leaves out, as one charge's electrons are changing their state there or before it, and a dash one that wasn't obtained.", "points": ["-1.90 | -5.59 | 2.587 | (5.795)", "-1.37 | -4.03 | 1.388 | (4.284)", "-0.88 | -2.59 | 0.591 | 2.950", "-0.42 | -1.23 | 0.137 | 1.799", "0.00 | 0.00 | 0.000 | 0.940", "0.25 | 0.73 | 0.049 | 0.544", "0.50 | 1.47 | 0.196 | 0.249", "0.75 | 2.20 | 0.432 | 0.064", "1.00 | 2.94 | (0.705) | 0.000", "1.37 | 4.03 | (0.932) | 0.153", "1.73 | 5.08 | – | 0.616", "2.09 | 6.12 | – | 1.418", "2.44 | 7.17 | – | 2.622"]}, "host_crystal": {"primitive_cell_Å": ["5.0785 5.0785 5.0785", "5.0785 -5.0785 -5.0785", "-5.0785 5.0785 -5.0785"], "supercell_matrix": [[-1, 1, 0], [-1, -1, -2], [-1, -2, -1]], "nearest_image_Å": 14.4, "means_over_directions_in_r²SCAN": {"optical_permittivity": 4.31, "static_permittivity": 10.5, "mean_longitudinal_optical_phonon_meV": 70}, "masses_of_one_band_and_valley_in_HSE06": {"electron": {"density_of_states": 0.22, "harmonic_mean": 0.22}, "hole": {"density_of_states": 5.0, "harmonic_mean": 4.4}}}, "notes_on_the_results": {"notes_with_values_in_HSE06_unless_they_name_another_method": ["Zr_In–v_In(-1) is never the lowest charge (a negative U), by at least 0.27 eV: +1 and -2 are equal at 1.75 eV from the valence band's edge, though their lowest states and its own aren't all on one kind of site.", "In HSE06 the carrier changes its orbital on the defect between the minima. The curves keep to one orbital, so barriers beyond that change are less sure."]}, "run_times": ["HSE06 relaxation and search for lower electronic states in our DFT code, 3 runs (159 atoms): 23 to 35 s each on one H100.", "HSE06 in our DFT code: both charges' relaxations, the points of both curves, and the searches for lower electronic states (159 atoms): 254 s on one H100.", "HSE06 relaxation of the perfect supercell, and band edges in the primitive cell, in our DFT code (160 atoms): 18 s on one H200.", "HSE06 electron–phonon couplings with the band edges in our DFT code (159 atoms): 251 s on one H100.", "DD-r²SCAN in our DFT code: both charges' relaxations, the points of both curves, and the searches for lower electronic states (159 atoms): 299 s on one H100.", "DD-r²SCAN relaxation of the perfect supercell, and band edges in the primitive cell, in our DFT code (160 atoms): 17 s on one H100.", "HISS in our DFT code: both charges' relaxations, the points of both curves, and the searches for lower electronic states (159 atoms): 309 s on one H100.", "HISS relaxation of the perfect supercell, and band edges in the primitive cell, in our DFT code (160 atoms): 38 s on one H200.", "r²SCAN in our DFT code: both charges' relaxations, the points of both curves, and the searches for lower electronic states (159 atoms): 1,048 s on 32 vCPUs (AMD EPYC 9755).", "r²SCAN relaxation of the perfect supercell, and band edges in the primitive cell, in our DFT code (160 atoms): 28 s on 32 vCPUs (AMD EPYC)."]}